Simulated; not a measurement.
{"formula": "FeHfBr6", "space_group": "C2/c", "property": "relaxed structure and formation energy", "method": {"name": "r²SCAN+U+rVV10 (U = 2.5 eV on Fe)", "program": "dft", "known_error": "On oxides and halides with a U in our tests, it missed measured formation enthalpies by 0.03 eV per atom and volumes by 2% on average. Its competing phases and elements may have used any of our builds. Put on one zero, their energies agreed within 0.13 meV per atom in nine of ten, but about one magnetic run in fifty ended in another state."}, "notes": ["A learned potential took the relaxation's first steps, and DFT finished it. No distortion of lower symmetry was looked for, except any that an order of spins or orbitals brings, so the crystal may be unstable against one.", "The values with spin–orbit coupling rest on a further run, with no atom moved and the spins started along c. All the others leave it out.", "The hull is built from a list of measured and predicted phases of these elements, in the same method. Most of those were relaxed by a learned potential and then loosely by DFT, which in a few left the potential's cell as it was.", "The energies of the metals with a U, and of O₂, F₂ and Cl₂, each have a shift that is fitted to measured formation enthalpies.", "A label such as Br1 counts that element's sites, in the structure's order.", "The crystal's structure is within 0.1 Å of space group P-31c.", "Through its 6 Br, Fe shares edges with 3 Hf. Through its 6 Br, Hf shares edges with 3 Fe.", "The formation energy is relative to Fe's fitted energy, hcp Hf and solid Br₂.", "Our list of phases has no other structure of this formula, so none was compared.", "In our tests on five chlorides and bromides, the gap in r²SCAN with a U was up to 1.5 eV too narrow.", "r²SCAN+U+rVV10 can choose the wrong magnetic order, or give one to a crystal that really has none.", "With a U, an order of the d orbitals can distort a crystal far more than it really does."], "caution": "Some of these results are doubtful; see the notes after them.", "structure": {"cell": {"a": 6.587, "b": 11.385, "c": 12.438, "beta": 90.21}, "sites": [["Fe", "4e", 0, 0.0002, 0.25], ["Hf", "4e", 0, 0.336, 0.25], ["Br", "8f", 0.1506, 0.1685, 0.3708], ["Br", "8f", 0.1707, 0.4917, 0.3731], ["Br", "8f", 0.1751, 0.16, 0.8707]], "relaxed_in": "r²SCAN+U+rVV10 (U = 2.5 eV on Fe)", "before_relaxation": {"source": "a calculated one, made by putting other elements into a structure from the Materials Project or the Crystallography Open Database and relaxing it with the learned potential PET-OMat", "space_group": "P-31c", "cell": {"a": 6.722, "c": 14.252}, "sites": [["Fe", "2a", 0, 0, 0.25], ["Hf", "2c", "1/3", "2/3", 0.25], ["Br", "12i", 0.0292, 0.3346, 0.1434]]}}, "values": {"formation_energy_eV_per_atom": -1.305, "energy_above_hull_meV_per_atom": 0, "band_gap_eV": 2.88, "gap_is_direct": false, "least_direct_gap_eV": 2.9, "density_g_per_cm3": 5.08, "volume_Å3_per_atom": 29.15, "magnetic_order": "antiferromagnetic", "kind_of_order_is_decided_in_this_method": true, "net_moment_μB_per_formula_unit": 0.0, "formation_energy_with_spin_orbit_eV_per_atom": -1.301, "band_gap_with_spin_orbit_eV": 2.87, "dimensions_of_bonding": 2, "is_polar": false, "nearest_neighbours_Å": {"Hf–Br": 2.6, "Fe–Br": 2.63}, "neighbours": {"Fe": "6 Br (4 at 2.63 and 2 at 2.66 Å) [FeBr₆ octahedron, angles 86 to 93°]", "Hf": "6 Br (2 at 2.60 and 4 at 2.62 Å) [HfBr₆ octahedron, angles 87 to 94°]", "Br1": "1 Hf at 2.62 Å and 1 Fe at 2.63 Å (Hf–Br–Fe 94°)", "Br2": "1 Hf at 2.60 Å and 1 Fe at 2.66 Å (Hf–Br–Fe 92°)", "Br3": "1 Hf at 2.62 Å and 1 Fe at 2.63 Å (Hf–Br–Fe 92°)"}, "shortest_distances_of_other_pairs_Å": {"Fe–Hf": 3.79}, "lowest_mixture_of_other_formulas": [{"formula": "HfBr4", "space_group": "P2/c", "share_of_atoms": 0.625, "formation_energy_eV_per_atom": -1.57, "structure_is_by_analogy": true}, {"formula": "FeBr2", "space_group": "P-3m1", "share_of_atoms": 0.375, "formation_energy_eV_per_atom": -0.838, "structure_is_from": "the Materials Project"}], "energy_above_that_mixture_meV_per_atom": -10}, "notes_on_the_results": {"notes": ["The lowest orders that were compared lie within 1 meV per magnetic atom of each other, so in this method the crystal would order only below about 10 K, if at all, unless other pairs of spins couple more strongly.", "The crystal's relaxation began in space group P-31c with 16 atoms in the primitive cell, and didn't keep that symmetry.", "The strongest bonds, judged by their lengths, form layers, and the shortest contact between those is Br–Br at 3.85 Å.", "Occupations of the d shells' natural orbitals, out of 1 for each spin, with U = 2.5 eV on Fe: Fe, majority 1.00 × 5 and minority 0.99, 0.14, 0.11, 0.03 × 2.", "The electrons with a U may settle in several states, and this is the lowest that a search found in this cell. The orbitals with a U have less symmetry than the starting structure, and the atoms were free to follow.", "The band gap is indirect, from a point near k = (0.46, 0.01, −0.24) to a point near k = (0.6, 0, 0.17). At their nearest, the two edges' k-points lie 0.25 Å⁻¹ apart. The least direct gap lies at a point near k = (0.53, 0.01, −0.24). Here k is in the reciprocal axes of the conventional cell."]}, "run_times": {"relaxation_and_ground_state": ["r²SCAN+U+rVV10 single point, 5 runs (16 atoms): from 12 s (24 k-points, light settings) to 54 s (12 k-points, spin-polarised, light settings) on 4 vCPUs (Intel Xeon), summing to 2.5 min.", "r²SCAN+U+rVV10 single point, 22 runs (spin-polarised): from 10 s (16 atoms, 24 k-points, light settings) to 86 s (32 atoms, 54 k-points, light settings) on 16 vCPUs (Intel Xeon), summing to 13 min.", "r²SCAN+U+rVV10 search for the lowest filling of the orbitals, 3 runs (16 atoms, spin-polarised, light settings): from 67 s (9 k-points) to 27 min (12 k-points) on 4 vCPUs (Intel Xeon), summing to 39 min.", "r²SCAN+U+rVV10 relaxation, 5 runs (16 atoms, spin-polarised): from 13 s (24 k-points, 4 steps) to 78 s (96 k-points, 2 steps) on 16 vCPUs, summing to 3.6 min.", "r²SCAN+U+rVV10 single point with band energies, 4 runs (16 atoms, spin-polarised): from 11 s (18 k-points, bands at 12 k-points) to 91 s (96 k-points, bands at 51 k-points) on 16 vCPUs, summing to 3.9 min.", "r²SCAN+U+rVV10+SOC single point with band energies (16 atoms, 18 k-points, bands at 12 k-points): 50 s on 16 vCPUs (Intel Xeon).", "Together these used 8.4 vCPU-hours."]}}